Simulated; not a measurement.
{"series": "Ions by the loss of H from MgHX, in the gas", "what_changes": "the ligand X", "about": "These values are gathered from the members' own records, and the series may have further members that aren't given here. A pair of members is compared in the methods that have both. The methods disagree on it if two put it in opposite orders, each by more than any stated margin, and it's otherwise too close to tell if one is within that margin. Signs are counted likewise. A percentage is null where the mean size is within the margin. Agreement between methods doesn't show that they're right.", "quantities": [{"quantity": "the threshold at 0 K of dissociative attachment, with the electron on what is lost, in eV", "methods_and_checks": ["A threshold is the least energy that an electron has to bring for the parts at rest, with no barrier or resonance calculated, and a negative one means that the step gives out energy. Single points in PySCF, in a triple-zeta basis with diffuse functions (quadruple zeta for CCSD(T)), on ωB97X-D3(BJ) structures, with a shared spin–orbit shift and, unless the value is vertical, zero-point energy. A member may never have been made. Each ion has the lowest form that any start reached. Other isomers weren't searched for, and may lie lower. Thresholds of attachment aren't checked against measurements."], "members": [{"member": "e⁻ + MgCpH → MgCp + H⁻ (X = Cp)", "ωB97M-V": 2.39, "PBE0-D3(BJ)": 2.26, "r²SCAN-D4": 2.22, "B2GP-PLYP-D3(BJ)": 2.42, "CCSD(T)": 2.29}, {"member": "e⁻ + MgH2 → MgH + H⁻ (X = H)", "ωB97M-V": 2.3, "PBE0-D3(BJ)": 2.2, "r²SCAN-D4": 2.16, "B2GP-PLYP-D3(BJ)": 2.36, "CCSD(T)": 2.27}, {"member": "e⁻ + MgHEt → MgEt + H⁻ (X = Et)", "ωB97M-V": 2.24, "PBE0-D3(BJ)": 2.13, "r²SCAN-D4": 2.11, "B2GP-PLYP-D3(BJ)": 2.3, "CCSD(T)": 2.23}, {"member": "e⁻ + MgH(iPr) → Mg(iPr) + H⁻ (X = iPr, isopropyl)", "ωB97M-V": 2.19, "PBE0-D3(BJ)": 2.09, "r²SCAN-D4": 2.06, "B2GP-PLYP-D3(BJ)": 2.26, "CCSD(T)": 2.19}, {"member": "e⁻ + MgH(tBu) → Mg(tBu) + H⁻ (X = tBu, tert-butyl)", "ωB97M-V": 2.15, "PBE0-D3(BJ)": 2.06, "r²SCAN-D4": 2.03, "B2GP-PLYP-D3(BJ)": 2.23, "CCSD(T)": 2.15}, {"member": "e⁻ + MgH(vinyl) → Mg(vinyl) + H⁻ (X = vinyl, vinyl)", "ωB97M-V": 2.3, "PBE0-D3(BJ)": 2.19, "r²SCAN-D4": 2.16, "B2GP-PLYP-D3(BJ)": 2.35, "CCSD(T)": 2.27}, {"member": "e⁻ + MgHCl → MgCl + H⁻ (X = Cl)", "ωB97M-V": 2.28, "PBE0-D3(BJ)": 2.17, "r²SCAN-D4": 2.13, "B2GP-PLYP-D3(BJ)": 2.31, "CCSD(T)": 2.23}, {"member": "e⁻ + MgH(NH2) → Mg(NH2) + H⁻ (X = NH2, amido)", "ωB97M-V": 2.34, "PBE0-D3(BJ)": 2.22, "r²SCAN-D4": 2.17, "B2GP-PLYP-D3(BJ)": 2.37, "CCSD(T)": 2.27}, {"member": "e⁻ + MgH(NHMe) → Mg(NHMe) + H⁻ (X = NHMe, methylamido)", "ωB97M-V": 2.33, "PBE0-D3(BJ)": 2.2, "r²SCAN-D4": 2.15, "B2GP-PLYP-D3(BJ)": 2.36, "CCSD(T)": 2.26}, {"member": "e⁻ + MgH(NMe2) → Mg(NMe2) + H⁻ (X = NMe2, dimethylamido)", "ωB97M-V": 2.31, "PBE0-D3(BJ)": 2.19, "r²SCAN-D4": 2.13, "B2GP-PLYP-D3(BJ)": 2.34, "CCSD(T)": 2.25}, {"member": "e⁻ + MgH(NEtMe) → Mg(NEtMe) + H⁻ (X = NEtMe, ethylmethylamido)", "ωB97M-V": 2.35, "PBE0-D3(BJ)": 2.22, "r²SCAN-D4": 2.17, "B2GP-PLYP-D3(BJ)": 2.37, "CCSD(T)": 2.28}, {"member": "e⁻ + MgH(NEt2) → Mg(NEt2) + H⁻ (X = NEt2, diethylamido)", "ωB97M-V": 2.39, "PBE0-D3(BJ)": 2.25, "r²SCAN-D4": 2.2, "B2GP-PLYP-D3(BJ)": 2.41, "CCSD(T)": 2.31}, {"member": "e⁻ + MgH(NiPr2) → Mg(NiPr2) + H⁻ (X = NiPr2, diisopropylamido)", "ωB97M-V": 2.39, "PBE0-D3(BJ)": 2.26, "r²SCAN-D4": 2.2, "B2GP-PLYP-D3(BJ)": 2.43, "CCSD(T)": 2.31}, {"member": "e⁻ + MgH(OH) → Mg(OH) + H⁻ (X = OH, hydroxo)", "ωB97M-V": 2.32, "PBE0-D3(BJ)": 2.2, "r²SCAN-D4": 2.15, "B2GP-PLYP-D3(BJ)": 2.35, "CCSD(T)": 2.25}, {"member": "e⁻ + MgH(OMe) → Mg(OMe) + H⁻ (X = OMe, methoxo)", "ωB97M-V": 2.33, "PBE0-D3(BJ)": 2.2, "r²SCAN-D4": 2.15, "B2GP-PLYP-D3(BJ)": 2.35, "CCSD(T)": 2.25}, {"member": "e⁻ + MgH(OEt) → Mg(OEt) + H⁻ (X = OEt, ethoxo)", "ωB97M-V": 2.33, "PBE0-D3(BJ)": 2.2, "r²SCAN-D4": 2.15, "B2GP-PLYP-D3(BJ)": 2.35, "CCSD(T)": 2.25}, {"member": "e⁻ + MgH(OiPr) → Mg(OiPr) + H⁻ (X = OiPr, isopropoxo)", "ωB97M-V": 2.31, "PBE0-D3(BJ)": 2.18, "r²SCAN-D4": 2.14, "B2GP-PLYP-D3(BJ)": 2.33, "CCSD(T)": 2.24}], "agreement": {"margin": 0.05, "all methods": {"on_each_member's_sign": {"agree": 17, "disagree": 0}, "on_each_pair's_order": {"agree": 37, "disagree": 0, "too_close_to_tell": 99}}, "PBE0-D3(BJ) against ωB97M-V": {"on_each_member's_sign": {"agree": 17, "disagree": 0}, "on_each_pair's_order": {"agree": 63, "disagree": 0, "too_close_to_tell": 73}, "mean_difference": -0.119, "mean_absolute_difference_as_percent_of_the_mean_size": 5.2, "mean_absolute_difference_in_changes_between_members_as_percent_of_their_mean_size": 21.7}, "r²SCAN-D4 against ωB97M-V": {"on_each_member's_sign": {"agree": 17, "disagree": 0}, "on_each_pair's_order": {"agree": 49, "disagree": 0, "too_close_to_tell": 87}, "mean_difference": -0.163, "mean_absolute_difference_as_percent_of_the_mean_size": 7.1, "mean_absolute_difference_in_changes_between_members_as_percent_of_their_mean_size": 35.9}, "B2GP-PLYP-D3(BJ) against ωB97M-V": {"on_each_member's_sign": {"agree": 17, "disagree": 0}, "on_each_pair's_order": {"agree": 62, "disagree": 0, "too_close_to_tell": 74}, "mean_difference": 0.0376, "mean_absolute_difference_as_percent_of_the_mean_size": 1.6, "mean_absolute_difference_in_changes_between_members_as_percent_of_their_mean_size": 29.1}, "CCSD(T) against ωB97M-V": {"on_each_member's_sign": {"agree": 17, "disagree": 0}, "on_each_pair's_order": {"agree": 43, "disagree": 0, "too_close_to_tell": 93}, "mean_difference": -0.0559, "mean_absolute_difference_as_percent_of_the_mean_size": 2.4, "mean_absolute_difference_in_changes_between_members_as_percent_of_their_mean_size": 47.3}}}, {"quantity": "the threshold at 0 K of dissociative ionisation, in eV", "methods_and_checks": ["A threshold is the least energy that an electron has to bring for the parts at rest, with no barrier or resonance calculated, and a negative one means that the step gives out energy. Single points in PySCF, in a triple-zeta basis with diffuse functions (quadruple zeta for CCSD(T)), on ωB97X-D3(BJ) structures, with a shared spin–orbit shift and, unless the value is vertical, zero-point energy. A member may never have been made. Each ion has the lowest form that any start reached. Other isomers weren't searched for, and may lie lower. The check that follows covers only the members that are marked as within it. On 16 measured thresholds of dissociative ionisation (of halomethanes, three hydrides and three carbonyls), ωB97M-V is off by a mean of 0.25 eV (2.1%), which passes the limit of 3% that was set beforehand, as do its trends."], "members": [{"member": "e⁻ + MgCpH → MgCp⁺ + H + 2 e⁻ (X = Cp)", "ωB97M-V": 9.58, "PBE0-D3(BJ)": 9.47, "r²SCAN-D4": 9.52, "B2GP-PLYP-D3(BJ)": 9.51, "CCSD(T)": 9.59}, {"member": "e⁻ + MgH2 → MgH⁺ + H + 2 e⁻ (X = H)", "ωB97M-V": 9.92, "PBE0-D3(BJ)": 9.86, "r²SCAN-D4": 9.93, "B2GP-PLYP-D3(BJ)": 9.84, "CCSD(T)": 9.91}, {"member": "e⁻ + MgHEt → MgEt⁺ + H + 2 e⁻ (X = Et)", "ωB97M-V": 9.38, "PBE0-D3(BJ)": 9.23, "r²SCAN-D4": 9.32, "B2GP-PLYP-D3(BJ)": 9.21, "CCSD(T)": 9.34}, {"member": "e⁻ + MgH(iPr) → Mg(iPr)⁺ + H + 2 e⁻ (X = iPr, isopropyl)", "ωB97M-V": 9.22, "PBE0-D3(BJ)": 9.04, "r²SCAN-D4": 9.13, "B2GP-PLYP-D3(BJ)": 9.03, "CCSD(T)": 9.17}, {"member": "e⁻ + MgH(tBu) → Mg(tBu)⁺ + H + 2 e⁻ (X = tBu, tert-butyl)", "ωB97M-V": 9.11, "PBE0-D3(BJ)": 8.92, "r²SCAN-D4": 9.0, "B2GP-PLYP-D3(BJ)": 8.9, "CCSD(T)": 9.04}, {"member": "e⁻ + MgH(vinyl) → Mg(vinyl)⁺ + H + 2 e⁻ (X = vinyl, vinyl)", "ωB97M-V": 9.68, "PBE0-D3(BJ)": 9.55, "r²SCAN-D4": 9.63, "B2GP-PLYP-D3(BJ)": 9.54, "CCSD(T)": 9.67}, {"member": "e⁻ + MgHCl → MgCl⁺ + H + 2 e⁻ (X = Cl)", "ωB97M-V": 10.67, "PBE0-D3(BJ)": 10.58, "r²SCAN-D4": 10.6, "B2GP-PLYP-D3(BJ)": 10.58, "CCSD(T)": 10.65}, {"member": "e⁻ + MgH(NH2) → Mg(NH2)⁺ + H + 2 e⁻ (X = NH2, amido)", "ωB97M-V": 10.09, "PBE0-D3(BJ)": 10.01, "r²SCAN-D4": 10.03, "B2GP-PLYP-D3(BJ)": 10.0, "CCSD(T)": 10.07}, {"member": "e⁻ + MgH(NHMe) → Mg(NHMe)⁺ + H + 2 e⁻ (X = NHMe, methylamido)", "ωB97M-V": 10.0, "PBE0-D3(BJ)": 9.9, "r²SCAN-D4": 9.94, "B2GP-PLYP-D3(BJ)": 9.88, "CCSD(T)": 9.98}, {"member": "e⁻ + MgH(NMe2) → Mg(NMe2)⁺ + H + 2 e⁻ (X = NMe2, dimethylamido)", "note": "In ωB97M-V the form found of Mg(NMe2)⁺ lies 0.06 eV above Mg and NMe2⁺ (rearranged), so it's at best metastable, and a loose complex of those would be lower. The singlet of Mg(NMe2)⁺ lies too close to its triplet to be sure of its spin.", "ωB97M-V": 9.92, "PBE0-D3(BJ)": 9.55, "r²SCAN-D4": 9.54, "B2GP-PLYP-D3(BJ)": 9.71, "CCSD(T)": 9.96}, {"member": "e⁻ + MgH(NEtMe) → Mg(NEtMe)⁺ (rearranged) + H + 2 e⁻ (X = NEtMe, ethylmethylamido)", "note": "Mg(NEtMe)⁺ has 1 new Mg–C contact at a bonding distance (2.33 Å). So this value isn't comparable with an intact ion's.", "ωB97M-V": 9.63, "PBE0-D3(BJ)": 9.5, "r²SCAN-D4": 9.53, "B2GP-PLYP-D3(BJ)": 9.53, "CCSD(T)": 9.6}, {"member": "e⁻ + MgH(NEt2) → Mg(NEt2)⁺ (rearranged) + H + 2 e⁻ (X = NEt2, diethylamido)", "note": "Mg(NEt2)⁺ has 1 new Mg–C contact at a bonding distance (2.39 Å). So this value isn't comparable with an intact ion's.", "ωB97M-V": 9.6, "PBE0-D3(BJ)": 9.46, "r²SCAN-D4": 9.49, "B2GP-PLYP-D3(BJ)": 9.49, "CCSD(T)": 9.57}, {"member": "e⁻ + MgH(NiPr2) → Mg(NiPr2)⁺ (rearranged) + H + 2 e⁻ (X = NiPr2, diisopropylamido)", "note": "Mg(NiPr2)⁺ has 1 new Mg–C contact at a bonding distance (2.39 Å). So this value isn't comparable with an intact ion's.", "ωB97M-V": 9.49, "PBE0-D3(BJ)": 9.34, "r²SCAN-D4": 9.38, "B2GP-PLYP-D3(BJ)": 9.37, "CCSD(T)": 9.46}, {"member": "e⁻ + MgH(OH) → Mg(OH)⁺ + H + 2 e⁻ (X = OH, hydroxo)", "ωB97M-V": 10.41, "PBE0-D3(BJ)": 10.33, "r²SCAN-D4": 10.31, "B2GP-PLYP-D3(BJ)": 10.32, "CCSD(T)": 10.35}, {"member": "e⁻ + MgH(OMe) → Mg(OMe)⁺ + H + 2 e⁻ (X = OMe, methoxo)", "ωB97M-V": 10.36, "PBE0-D3(BJ)": 10.28, "r²SCAN-D4": 10.27, "B2GP-PLYP-D3(BJ)": 10.25, "CCSD(T)": 10.29}, {"member": "e⁻ + MgH(OEt) → Mg(OEt)⁺ + H + 2 e⁻ (X = OEt, ethoxo)", "ωB97M-V": 10.27, "PBE0-D3(BJ)": 10.14, "r²SCAN-D4": 10.16, "B2GP-PLYP-D3(BJ)": 10.17, "CCSD(T)": 10.26}, {"member": "e⁻ + MgH(OiPr) → Mg(OiPr)⁺ (rearranged) + H + 2 e⁻ (X = OiPr, isopropoxo)", "note": "Mg(OiPr)⁺ has 1 new Mg–C contact at a bonding distance (2.31 Å). So this value isn't comparable with an intact ion's.", "ωB97M-V": 10.09, "PBE0-D3(BJ)": 9.94, "r²SCAN-D4": 9.95, "B2GP-PLYP-D3(BJ)": 10.02, "CCSD(T)": 10.08}], "agreement": {"margin": 0.05, "all methods": {"on_each_member's_sign": {"agree": 17, "disagree": 0}, "on_each_pair's_order": {"agree": 118, "disagree": 1, "too_close_to_tell": 17}}, "PBE0-D3(BJ) against ωB97M-V": {"on_each_member's_sign": {"agree": 17, "disagree": 0}, "on_each_pair's_order": {"agree": 125, "disagree": 0, "too_close_to_tell": 11}, "mean_difference": -0.136, "mean_absolute_difference_as_percent_of_the_mean_size": 1.4, "mean_absolute_difference_in_changes_between_members_as_percent_of_their_mean_size": 13.3}, "r²SCAN-D4 against ωB97M-V": {"on_each_member's_sign": {"agree": 17, "disagree": 0}, "on_each_pair's_order": {"agree": 122, "disagree": 1, "too_close_to_tell": 13}, "mean_difference": -0.0994, "mean_absolute_difference_as_percent_of_the_mean_size": 1.0, "mean_absolute_difference_in_changes_between_members_as_percent_of_their_mean_size": 13.5}, "B2GP-PLYP-D3(BJ) against ωB97M-V": {"on_each_member's_sign": {"agree": 17, "disagree": 0}, "on_each_pair's_order": {"agree": 126, "disagree": 0, "too_close_to_tell": 10}, "mean_difference": -0.122, "mean_absolute_difference_as_percent_of_the_mean_size": 1.2, "mean_absolute_difference_in_changes_between_members_as_percent_of_their_mean_size": 10.0}, "CCSD(T) against ωB97M-V": {"on_each_member's_sign": {"agree": 17, "disagree": 0}, "on_each_pair's_order": {"agree": 127, "disagree": 0, "too_close_to_tell": 9}, "mean_difference": -0.0253, "mean_absolute_difference_as_percent_of_the_mean_size": 0.3, "mean_absolute_difference_in_changes_between_members_as_percent_of_their_mean_size": 6.1}}}, {"quantity": "the threshold at 0 K of dissociative attachment, with the electron on what remains, in eV", "methods_and_checks": ["A threshold is the least energy that an electron has to bring for the parts at rest, with no barrier or resonance calculated, and a negative one means that the step gives out energy. Single points in PySCF, in a triple-zeta basis with diffuse functions (quadruple zeta for CCSD(T)), on ωB97X-D3(BJ) structures, with a shared spin–orbit shift and, unless the value is vertical, zero-point energy. A member may never have been made. Each ion has the lowest form that any start reached. Other isomers weren't searched for, and may lie lower. Thresholds of attachment aren't checked against measurements."], "members": [{"member": "e⁻ + MgCpH → MgCp⁻ + H (X = Cp)", "ωB97M-V": 2.1, "PBE0-D3(BJ)": 1.95, "r²SCAN-D4": 2.16, "B2GP-PLYP-D3(BJ)": 2.0, "CCSD(T)": 2.07}, {"member": "e⁻ + MgH2 → MgH⁻ + H (X = H)", "ωB97M-V": 2.23, "PBE0-D3(BJ)": 2.0, "r²SCAN-D4": 2.13, "B2GP-PLYP-D3(BJ)": 2.16, "CCSD(T)": 2.12}, {"member": "e⁻ + MgHEt → MgEt⁻ + H (X = Et)", "ωB97M-V": 2.14, "PBE0-D3(BJ)": 1.92, "r²SCAN-D4": 2.04, "B2GP-PLYP-D3(BJ)": 2.04, "CCSD(T)": 2.01}, {"member": "e⁻ + MgH(iPr) → Mg(iPr)⁻ + H (X = iPr, isopropyl)", "ωB97M-V": 2.05, "PBE0-D3(BJ)": 1.84, "r²SCAN-D4": 1.95, "B2GP-PLYP-D3(BJ)": 1.95, "CCSD(T)": 1.93}, {"member": "e⁻ + MgH(tBu) → Mg(tBu)⁻ + H (X = tBu, tert-butyl)", "ωB97M-V": 1.93, "PBE0-D3(BJ)": 1.72, "r²SCAN-D4": 1.82, "B2GP-PLYP-D3(BJ)": 1.83, "CCSD(T)": 1.81}, {"member": "e⁻ + MgH(vinyl) → Mg(vinyl)⁻ + H (X = vinyl, vinyl)", "ωB97M-V": 2.06, "PBE0-D3(BJ)": 1.85, "r²SCAN-D4": 1.98, "B2GP-PLYP-D3(BJ)": 1.96, "CCSD(T)": 1.94}, {"member": "e⁻ + MgHCl → MgCl⁻ + H (X = Cl)", "ωB97M-V": 1.42, "PBE0-D3(BJ)": 1.25, "r²SCAN-D4": 1.43, "B2GP-PLYP-D3(BJ)": 1.34, "CCSD(T)": 1.36}, {"member": "e⁻ + MgH(NH2) → Mg(NH2)⁻ + H (X = NH2, amido)", "ωB97M-V": 2.02, "PBE0-D3(BJ)": 1.81, "r²SCAN-D4": 1.94, "B2GP-PLYP-D3(BJ)": 1.92, "CCSD(T)": 1.9}, {"member": "e⁻ + MgH(NHMe) → Mg(NHMe)⁻ + H (X = NHMe, methylamido)", "ωB97M-V": 1.97, "PBE0-D3(BJ)": 1.75, "r²SCAN-D4": 1.87, "B2GP-PLYP-D3(BJ)": 1.88, "CCSD(T)": 1.87}, {"member": "e⁻ + MgH(NMe2) → Mg(NMe2)⁻ + H (X = NMe2, dimethylamido)", "ωB97M-V": 1.85, "PBE0-D3(BJ)": 1.63, "r²SCAN-D4": 1.75, "B2GP-PLYP-D3(BJ)": 1.77, "CCSD(T)": 1.76}, {"member": "e⁻ + MgH(NEtMe) → Mg(NEtMe)⁻ + H (X = NEtMe, ethylmethylamido)", "ωB97M-V": 1.94, "PBE0-D3(BJ)": 1.73, "r²SCAN-D4": 1.85, "B2GP-PLYP-D3(BJ)": 1.85, "CCSD(T)": 1.83}, {"member": "e⁻ + MgH(NEt2) → Mg(NEt2)⁻ + H (X = NEt2, diethylamido)", "ωB97M-V": 2.03, "PBE0-D3(BJ)": 1.83, "r²SCAN-D4": 1.95, "B2GP-PLYP-D3(BJ)": 1.95, "CCSD(T)": 1.92}, {"member": "e⁻ + MgH(NiPr2) → Mg(NiPr2)⁻ + H (X = NiPr2, diisopropylamido)", "ωB97M-V": 2.09, "PBE0-D3(BJ)": 1.89, "r²SCAN-D4": 2.01, "B2GP-PLYP-D3(BJ)": 2.01, "CCSD(T)": 1.98}, {"member": "e⁻ + MgH(OH) → Mg(OH)⁻ + H (X = OH, hydroxo)", "ωB97M-V": 1.89, "PBE0-D3(BJ)": 1.68, "r²SCAN-D4": 1.83, "B2GP-PLYP-D3(BJ)": 1.81, "CCSD(T)": 1.81}, {"member": "e⁻ + MgH(OMe) → Mg(OMe)⁻ + H (X = OMe, methoxo)", "ωB97M-V": 1.83, "PBE0-D3(BJ)": 1.61, "r²SCAN-D4": 1.75, "B2GP-PLYP-D3(BJ)": 1.76, "CCSD(T)": 1.76}, {"member": "e⁻ + MgH(OEt) → Mg(OEt)⁻ + H (X = OEt, ethoxo)", "ωB97M-V": 1.81, "PBE0-D3(BJ)": 1.6, "r²SCAN-D4": 1.72, "B2GP-PLYP-D3(BJ)": 1.74, "CCSD(T)": 1.73}, {"member": "e⁻ + MgH(OiPr) → Mg(OiPr)⁻ + H (X = OiPr, isopropoxo)", "ωB97M-V": 1.78, "PBE0-D3(BJ)": 1.57, "r²SCAN-D4": 1.69, "B2GP-PLYP-D3(BJ)": 1.7, "CCSD(T)": 1.7}], "agreement": {"margin": 0.05, "all methods": {"on_each_member's_sign": {"agree": 17, "disagree": 0}, "on_each_pair's_order": {"agree": 104, "disagree": 0, "too_close_to_tell": 32}}, "PBE0-D3(BJ) against ωB97M-V": {"on_each_member's_sign": {"agree": 17, "disagree": 0}, "on_each_pair's_order": {"agree": 110, "disagree": 0, "too_close_to_tell": 26}, "mean_difference": -0.206, "mean_absolute_difference_as_percent_of_the_mean_size": 10.6, "mean_absolute_difference_in_changes_between_members_as_percent_of_their_mean_size": 9.2}, "r²SCAN-D4 against ωB97M-V": {"on_each_member's_sign": {"agree": 17, "disagree": 0}, "on_each_pair's_order": {"agree": 109, "disagree": 0, "too_close_to_tell": 27}, "mean_difference": -0.0747, "mean_absolute_difference_as_percent_of_the_mean_size": 4.3, "mean_absolute_difference_in_changes_between_members_as_percent_of_their_mean_size": 19.4}, "B2GP-PLYP-D3(BJ) against ωB97M-V": {"on_each_member's_sign": {"agree": 17, "disagree": 0}, "on_each_pair's_order": {"agree": 109, "disagree": 0, "too_close_to_tell": 27}, "mean_difference": -0.0865, "mean_absolute_difference_as_percent_of_the_mean_size": 4.4, "mean_absolute_difference_in_changes_between_members_as_percent_of_their_mean_size": 6.6}, "CCSD(T) against ωB97M-V": {"on_each_member's_sign": {"agree": 17, "disagree": 0}, "on_each_pair's_order": {"agree": 106, "disagree": 0, "too_close_to_tell": 30}, "mean_difference": -0.0965, "mean_absolute_difference_as_percent_of_the_mean_size": 4.9, "mean_absolute_difference_in_changes_between_members_as_percent_of_their_mean_size": 14.8}}}]}